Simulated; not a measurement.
{"formula": "BeAl2O4", "space_group": "Pnma", "property": "the gap and the moments in a hybrid functional", "method": {"name": "a hybrid functional, starting from the crystal as relaxed in r²SCAN", "program": "dft", "settings": {"hybrid": "r2SCANh"}, "run_in": "r²SCANh", "as_run": ["The DFT code calculated the crystal as relaxed in r²SCAN, with no atom moved, in r²SCANh, which has 10% exact exchange at every range, with the rest of exchange and correlation from r²SCAN."], "in_general": "Bands and any moments are made self-consistent in the hybrid from the ground state's magnetic order, with atoms held and without spin–orbit coupling. The less a crystal screens, the more exact exchange it needs. In our tests against 125 nonmagnetic solids' measured gaps, HSE06 was mostly nearer where PBE0 gave under 5 eV, which averaged 0.5 too wide. PBE0 was nearer above. Beyond 6.5 eV both fell short. The DFT code gives the levels and the moments, and our own scripts find the band edges among them."}, "notes": ["The DFT code calculated the crystal as relaxed in r²SCAN, with no atom moved, in r²SCANh, which has 10% exact exchange at every range, with the rest of exchange and correlation from r²SCAN."], "values": {"band_gap_by_r²SCANh_in_eV": 8.27}, "structure": {"cell": {"a": 9.403, "b": 5.473, "c": 4.422}, "sites": [["Be", "4c", 0.0925, 0.25, 0.4328], ["Al", "4a", 0, 0, 0], ["Al", "4c", 0.2726, 0.25, 0.9949], ["O", "4c", 0.0903, 0.25, 0.7868], ["O", "4c", 0.4333, 0.25, 0.241], ["O", "8d", 0.1632, 0.0157, 0.2568]], "relaxed_in": "r²SCAN", "starting_structure": "a measured one from the Crystallography Open Database"}, "notes_on_the_results": {"notes": ["Band gap (r²SCANh): 8.27 eV, direct, at Γ. r²SCAN's own gap is 7.35 eV, and direct."]}, "run_times": {"this_calculation": ["r²SCANh single point with band energies (28 atoms, 30 k-points, bands at 4 k-points): 62 s on 16 vCPUs (Intel Xeon)."]}}